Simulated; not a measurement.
{"formula": "BaFeF4", "space_group": "Cmc2_1", "property": "dielectric response", "method": {"name": "PBEsol+U (U = 3.5 eV on Fe) perturbation theory, at 0 K, in its magnetic order and averaged over that order's domains", "program": "dft", "known_error": "In our tests of PBEsol on magnetic insulators, nearly all with a U, the electronic permittivity was typically 17% above the measured one (17 crystals, whose mean errors ran from 5 to 40%), and the static one typically 15% off, mostly too high, and at worst by about 43% (19, many measured at room temperature)."}, "notes": ["The indices and the reflectance, at normal incidence, hold well below the gap and above the vibrations, and the polarisability is by Clausius and Mossotti's relation. A single permittivity is a mean over directions, and the single index and the reflectance follow from the mean electronic permittivity. The principal indices are listed lowest first, and the birefringence is their spread.", "Tensors have x along a and y in the plane of a and b, and a Born tensor is that of the atom at its site's listed position, with a row for each direction of the field. An element's sites are numbered in the structure's order.", "The listed frequencies are harmonic, at Γ and transverse, with each degenerate set given once. Stability away from Γ wasn't calculated.", "The static permittivity is for a cell that keeps its shape, so it leaves out any part from a piezoelectric strain.", "The remaining notes are on the crystal's structure and ground state.", "In our tests on five chlorides and bromides, the gap in r²SCAN with a U was up to 1.5 eV too narrow. We have tested no fluoride, whose gap may be several eV too narrow.", "r²SCAN+U can choose the wrong magnetic order, or give one to a crystal that really has none."], "values": {"static_permittivity": 11.7, "electronic_permittivity": 2.61, "ionic_permittivity": 9.06, "refractive_index": 1.62, "principal_refractive_indices": [1.591, 1.617, 1.638], "birefringence": 0.048, "reflectance_below_the_gap": 0.055, "electronic_polarisability_Å3_per_formula_unit": 7.53, "static_permittivity_tensor": [[8.73, 0, 0], [0, 15.6, 0], [0, 0, 10.7]], "electronic_permittivity_tensor": [[2.68, 0, 0], [0, 2.53, 0], [0, 0, 2.61]], "born_charges_e": [{"site": "Ba", "mean": 2.72, "tensor": [[2.95, 0, 0], [0, 2.47, 0.21], [0, 0.19, 2.73]]}, {"site": "Fe", "mean": 2.25, "tensor": [[2.18, 0, 0], [0, 2.36, -0.05], [0, -0.06, 2.2]]}, {"site": "F1", "mean": -1.22, "tensor": [[-1.81, 0, 0], [0, -0.84, -0.09], [0, -0.08, -1.01]]}, {"site": "F2", "mean": -1.28, "tensor": [[-1.17, 0, 0], [0, -1.41, -0.06], [0, -0.02, -1.25]]}, {"site": "F3", "mean": -1.27, "tensor": [[-1.23, 0, 0], [0, -1.12, -0.13], [0, -0.18, -1.46]]}, {"site": "F4", "mean": -1.2, "tensor": [[-0.91, 0, 0], [0, -1.47, -0.31], [0, -0.34, -1.22]]}], "infrared_active_frequencies_cm-1": [57, 72, 84, 91, 106, 126, 133, 156, 158, 159, 167, 179, 180, 209, 218, 220, 237, 246, 260, 279, 299, 343, 347, 394, 405, 433, 467], "permittivity_that_each_adds": [2.85, 0.26, 0.63, 0.7, 0.38, 0.2, 0.2, 0.01, 0.44, 0.29, 0.0, 0.02, 0.13, 1.3, 0.16, 0.06, 0.21, 0.09, 0.25, 0.11, 0.18, 0.09, 0.22, 0.14, 0.09, 0.01, 0.05], "other_optical_frequencies_cm-1": [77, 125, 159, 194, 247, 345], "highest_polar_longitudinal_frequency_cm-1": 501}, "structure": {"cell": {"a": 4.293, "b": 14.907, "c": 5.719}, "sites": [["Ba", "4a", 0, 0.1509, 0], ["Fe", "4a", 0, 0.4124, 0.035], ["F", "4a", 0, 0.0826, 0.5392], ["F", "4a", 0, 0.302, 0.2385], ["F", "4a", 0, 0.3248, 0.7627], ["F", "4a", 0, 0.4677, 0.3867]], "relaxed_in": "r²SCAN+U (U = 2.5 eV on Fe)", "starting_structure": "a measured one from the Crystallography Open Database"}, "ground_state": {"method": "r²SCAN+U", "program": "dft", "energy_above_hull_meV_per_atom": 0, "magnetic_order": "antiferromagnetic"}, "notes_on_the_results": {"notes": ["Perturbation theory here doesn't take r²SCAN+U with spin, so the crystal was relaxed again in PBEsol+U, with a U of 3.5 eV on Fe. These results are for that crystal, and the structure that is given is the one from which it began. The new cell is 1.2% smaller, and its gap on the k-mesh is 3.16 eV.", "Of the 9.06 that the ions add to the mean permittivity, 2.85 comes from the vibration at 57 cm⁻¹ (kinetic energy 62% Ba and 30% F) and 1.30 from that at 209 cm⁻¹ (73% F and 21% Fe). The polar vibrations' mean frequency, weighted by what each adds and taken over inverse squares, is 85 cm⁻¹.", "The lowest optical vibration's kinetic energy is 62% Ba and 30% F, and the highest one's 92% F."]}, "run_times": {"this_property": ["PBEsol+U single point, 4 runs (24 atoms, spin-polarised): from 13 s (18 k-points, light settings) to 26 s (24 k-points) on 4 vCPUs (AMD EPYC), summing to 81 s.", "PBEsol+U single point (24 atoms, 120 k-points, spin-polarised): 38 s on 16 vCPUs (AMD EPYC).", "PBEsol+U search for the lowest filling of the orbitals, 2 runs (24 atoms, 8 k-points, spin-polarised, light settings): 7 to 57 s each on 4 vCPUs (AMD EPYC).", "PBEsol+U relaxation (24 atoms, 24 k-points, spin-polarised, 8 steps): 55 s on 16 vCPUs (AMD EPYC).", "PBEsol+U single point with band energies, 2 runs (24 atoms, 120 k-points, spin-polarised): 52 s (bands at 85 k-points) and 73 s (bands at 19 k-points) on 16 vCPUs.", "PBEsol+U DFPT Γ-point phonons, permittivity and Born charges with their ground state (24 atoms, 24 k-points, spin-polarised): 68 min on 16 vCPUs (Intel Xeon).", "Together these used 19 vCPU-hours."]}}